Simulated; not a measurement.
{"formula": "C10H12I8N2Te", "space_group": "C2/c", "property": "Bader charges", "method": {"name": "r²SCAN+rVV10, with Bader's analysis of the density", "program": "our DFT code", "known_error": "In our tests on over 100 crystals, our DFT code's and VASP's mean charges of an element differed by 0.01 e in the median, and by about 0.3 e at most, in perchlorates, where our DFT code's match a calculation with all the electrons."}, "notes": ["Sites are numbered by element in the order of the structure's list, and are given only where an element's atoms differ by 0.05 e or more.", "A Bader charge is not an oxidation state: in a salt it's usually smaller, and in an alloy it also counts how the atoms share the space.", "Our own script averages the atoms' charges, and gives any maximum of the density on a bond between two like atoms of a non-metal or metalloid to those atoms.", "The values leave out spin–orbit coupling.", "The remaining notes are on the crystal's structure and ground state.", "The gap in r²SCAN+rVV10 is typically 20 to 30% too narrow, by our tests.", "With spin–orbit coupling a gap in r²SCAN+rVV10 is usually too narrow, so it needn't be nearer the real one than the gap without."], "caution": "The crystal's structure or ground state is in some doubt; see the notes after the results.", "values": {"mean_charges_e": {"C": 0.2, "H": 0.18, "N": -1.35, "Te": 0.86, "I": -0.3}, "charges_of_unlike_sites_e": {"C1": 0.47, "C2": 0.04, "C3": 0.47, "C4": 0.0, "C5": 0.04, "H1": 0.14, "H2": 0.48, "H3": 0.12, "H4": 0.14, "H5": 0.1, "H6": 0.12, "I1": -0.41, "I2": -0.32, "I3": -0.38, "I4": -0.11}, "mean_basin_volumes_Å3": {"C": 11.7, "H": 6.1, "N": 13.8, "Te": 23.3, "I": 48.0}}, "structure": {"cell": {"a": 18.178, "b": 10.012, "c": 14.674, "beta": 107.21}, "sites": [["C", "8f", 0.0534, 0.1934, 0.1163], ["C", "8f", 0.0929, 0.0751, 0.1422], ["C", "8f", 0.1691, 0.3065, 0.124], ["C", "8f", 0.1724, 0.0738, 0.1601], ["C", "8f", 0.2109, 0.1905, 0.1505], ["H", "8f", -0.0083, 0.2037, 0.1014], ["H", "8f", 0.0632, 0.3924, 0.0905], ["H", "8f", 0.0613, -0.0143, 0.1483], ["H", "8f", 0.1939, 0.4019, 0.1144], ["H", "8f", 0.2041, -0.0186, 0.1806], ["H", "8f", 0.2274, 0.3077, 0.8372], ["N", "8f", 0.0925, 0.3044, 0.1085], ["Te", "4e", 0, 0.6688, 0.25], ["I", "8f", 0.0917, 0.3288, 0.615], ["I", "8f", 0.1, 0.4664, 0.3583], ["I", "8f", 0.1037, 0.1193, 0.8735], ["I", "8f", 0.2041, 0.1416, 0.4522]], "relaxed_in": "r²SCAN+rVV10", "starting_structure": "a measured one from the Crystallography Open Database"}, "ground_state": {"method": "r²SCAN+rVV10", "program": "our DFT code", "energy_above_hull_meV_per_atom": 137, "magnetic_order": "none"}, "notes_on_the_results": {"notes": ["The basins leave out 2% of the cell, where the density is under 0.001 electrons per bohr³.", "The remaining notes are on the crystal's structure and ground state.", "The ground state's band edges weren't searched for again with spin–orbit coupling, so its gap with that may be too wide."]}, "run_times": {"this_property": ["Our DFT code, r²SCAN+rVV10 single point with Bader charges (66 atoms, 30 k-points): 40 s on 16 vCPUs (AMD EPYC)."]}}